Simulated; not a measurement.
{"formula": "SrNi2P2", "space_group": "I4/mmm", "property": "vacancy", "of": {"defect": "P vacancy", "charge": 0}, "method": {"name": "r²SCAN supercell, relaxed in a fixed cell", "program": "dft", "known_error": "In 25 pure metals the vacancy's energy was 0.3 eV from the measured one on average and up to 1.1 eV off; no alloy or metallic compound was checked, and of magnetic compounds only two oxides, whose O vacancies were 0.3 and 0.9 eV too high."}, "notes": ["It is in a supercell of 60 atoms that repeats every 11.0 Å.", "In the compound the chemical potential of P is at most its element's, and wherever it is lower, the vacancy costs less by as much."], "values": {"formation_energy_with_its_atom_put_in_its_element_eV": 2.13, "the_same_with_no_atom_moved_eV": 2.47, "element_as": "black P (space group Cmce; measured enthalpies usually start from red P or else from white P, which lies higher)", "change_of_net_moment_muB": 0.0}, "structure": {"cell": {"a": 3.887, "c": 11.105}, "sites": [["Sr", "2a", 0, 0, 0], ["Ni", "4d", 0, 0.5, 0.25], ["P", "4e", 0, 0, 0.3485]], "relaxed_in": "r²SCAN", "starting_structure": "a calculated one from the Materials Project"}, "ground_state": {"method": "r²SCAN", "program": "dft", "energy_above_hull_meV_per_atom": 0, "magnetic_order": "none"}, "notes_on_the_results": {"notes": ["Relaxing moves the nearest atoms: 4 Ni by 0.38 Å outwards.", "A learned potential (PET-OMat) gave DFT its first guess. It also pushed the atoms around this vacancy to look for other minima, and the lowest that it reached in that way led DFT to the same energy as another starting structure. From the undistorted crystal, DFT reached the same energy.", "The remaining notes are on the crystal's structure and ground state.", "The crystal's relaxation began in space group Immm with 15 atoms in the primitive cell, and ended within 0.03 Å of the higher symmetry of space group I4/mmm."]}, "run_times": {"this_property": ["The learned potential PET-OMat, relaxations of a supercell with a vacancy (59 atoms, 1 defect position): 32 s on 16 vCPUs (AMD EPYC).", "r²SCAN relaxation in a fixed cell, 4 runs (16 k-points): from 48 s (60 atoms, 4 steps) to 2.3 min (59 atoms, 10 steps) on 16 vCPUs (Intel Xeon), summing to 5.3 min.", "r²SCAN single point, 8 runs (59 atoms): from 26 s (16 k-points) to 2.5 min (144 k-points) on 16 vCPUs, summing to 9.9 min.", "r²SCAN single point, 2 runs (5 atoms): 7 s (192 k-points) and 15 s (1,728 k-points) on 4 vCPUs (Intel Xeon).", "Together these used 4.2 vCPU-hours.", "Its runs, timed or not, include those on the perfect crystal, but not any shared ones behind its element's energy."]}}